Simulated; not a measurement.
{"material": "ScSi on InAs(110)", "family": "semiconductors under one contact", "design": {"semiconductor": "InAs", "face": "(110)", "contact": "ScSi"}, "name": "ScSi on InAs(110)", "semiconductor": "InAs", "semiconductor_face": "(110)", "contact": "ScSi", "contact_structure": "CrB type", "contact_space_group": "Cmcm", "spin": "none, so any magnetic order is left out", "terminating_element": null, "segregated_element": null, "method": "Periodic cells of alternating semiconductor and contact, each with two interfaces and its own orientation of the contact, which takes the strain. The learned potential PET-MAD chose each cell's endings and arrangement. Our DFT code then relaxed all but the semiconductor's middle in r²SCAN (PAW, 480 eV). A barrier joins r²SCAN's Fermi level to the bulk's HSE06 band edges through the electrostatic potential in that middle, with spin–orbit coupling in the valence edge. It and the interface energy are means of the cell's two interfaces. The interface energy is against the bulk semiconductor and the strained contact, whose strain energy is the learned potential's, at the chemical potentials given, which are in the middle of any range that is left free, and against the pure element for any added atoms. That with no reservoir has each cell at the potentials that favour it least, of those that the two crystals allow. A relaxation has settled once its forces are under 0.12 eV/Å and the next step promises under 0.03 eV, or once they are under 0.35 eV/Å and two steps have gained under 0.03 eV.", "check_against_measurements": {"summary": "The calculated electron barriers were compared with 84 published values, for cleanly laid metals and a few silicides on 16 semiconductors, and their difference between two semiconductors under one contact was 0.42 eV off (root mean square), or 0.38 eV without two partly finished cases. Diamond, SiC, GaN and ZnO were then set aside, as their barriers had been 0.6 to 1.2 eV off in separate checks of changing the contact, and on the other eleven it was 0.30 eV off, against 0.58 eV for predicting none, with barriers that were 0.16 eV too low on average, and nearly 0.4 eV on ZnS, ZnTe and CdTe. The difference between two contacts on one III–V crystal was worse than predicting none, and so was that between two nitrides or other such compounds on Si or Ge. On Ge, counting a later comparison, six of the seven contacts that were calculated under 0.35 eV measure 0.49 to 0.60. The ordered alloys, InAs, GaSb, AlSb, AlP, BP, BAs, BeTe, CdSe, the polar faces of CdS, compound contacts on any of these but Si and Ge, hole barriers, interface energies and the effect of changing the face are unchecked.", "properties": {"electron barrier": {"bar": "missed, with an error in a change of 0.42 eV, against a bar of 0.40 and 1.50 for predicting no change, once two partly finished cases are counted", "least_change_taken_as_resolved": "0.45 eV"}}, "failed": {"a barrier's change between two contacts on one III–V crystal": "an error in a change of 0.22 eV, against a bar of 0.40 and 0.17 for predicting no change", "a barrier's change between two nitrides or other such compounds on Si or Ge": "an error in a change of 0.36 eV, against a bar of 0.40 and 0.26 for predicting no change"}}, "notes": ["arsenic's chemical potential is against its layers as r²SCAN relaxed them, which lie much further apart than in grey arsenic", "every interface is clean and at 0 K; the search lets the outer 3 to 4 Å of each crystal mix, which for a reactive metal can take up most or all of the contact, as that may be only 11 Å thick", "the search is short and can miss the lowest arrangement, and the barriers have no image lowering or band bending", "the k-mesh is shifted to leave out the zone's centre, so states at a band's very edge aren't sampled; a negative barrier means that the Fermi level lies in the band, and its size is rough", "VASP supplied the band edges' small steps from the k-mesh to the true extrema, and the spin–orbit shift"], "caution": "Some of these results are doubtful; see the notes after them.", "electron_barrier_eV": -0.38, "hole_barrier_eV": 0.63, "hse06_band_gap_eV": 0.25, "interface_energy_J_per_m2": -0.36, "interface_energy_with_no_reservoir_J_per_m2": 0.87, "values_are": "means over the cells", "cells_without_a_result": 0, "barrier_standard_error_eV": 0.19, "barrier_standard_error_is": "from the difference between a cell's two interfaces", "chemical_potentials_against_the_elements_eV": {"In": -0.39, "As": -0.39, "Sc": -0.89, "Si": -0.89}, "cells": [{"contact_face": "(010)", "contact_strains_percent": [-3.7, -6.3], "area_angstrom2": 79.1, "formula": "As40In35Sc37Si24", "electron_barrier_eV": -0.34, "hole_barrier_eV": 0.59, "interface_energy_J_per_m2": -0.75, "rough_electron_barriers_at_the_semiconductors_upper_and_lower_faces_from_the_field_in_its_middle_eV": [-0.09, -0.6], "depth_of_the_deepest_atom_whose_bonding_differs_from_the_bulks_angstrom": 4.5, "k_mesh": [4, 4, 1], "largest_force_eV_per_angstrom": 0.072, "relaxation_settled": true, "thickest_mixed_layer_angstrom": 2.3, "contact_atoms": 61, "contact_atoms_over_3.6_angstrom_from_the_semiconductors": 36, "structure_from_the_learned_potential": {"lattice_angstrom": [[4.319, 6.108, 0.0], [-8.638, 6.108, 0.0], [-3.737, 1.602, 39.615]], "species": ["Si", "Si", "Si", "Si", "Si", "Si", "Sc", "Sc", "Sc", "Sc", "Sc", "Sc", "Sc", "Sc", "Sc", "Sc", "Sc", "Sc", "As", "As", "As", "As", "As", "As", "Sc", "In", "In", "As", "In", "As", "In", "In", "As", "As", "In", "In", "As", "In", "As", "In", "As", "In", "As", "In", "As", "In", "As", "In", "As", "In", "As", "In", "As", "In", "As", "In", "As", "In", "As", "In", "As", "In", "As", "In", "As", "In", "As", "In", "As", "In", "As", "As", "As", "In", "In", "In", "As", "In", "In", "As", "As", "As", "In", "In", "In", "In", "In", "In", "As", "As", "As", "As", "As", "As", "Sc", "Sc", "Sc", "Sc", "Sc", "Sc", "Sc", "Sc", "Sc", "Sc", "Sc", "Sc", "Si", "Si", "Si", "Si", "Si", "Si", "Si", "Si", "Si", "Si", "Si", "Si", "Sc", "Sc", "Sc", "Sc", "Sc", "Sc", "Sc", "Sc", "Sc", "Sc", "Sc", "Sc", "Si", "Si", "Si", "Si", "Si", "Si"], "cartesian_positions_angstrom": [[-3.037, 6.042, -15.458], [-0.869, 9.108, -15.449], [2.024, 7.071, -15.424], [-0.152, 4.002, -15.413], [-5.906, 8.079, -15.389], [-3.748, 11.134, -15.386], [-0.508, 6.557, -14.911], [2.374, 4.514, -14.789], [-2.666, 3.5, -14.798], [-5.55, 5.533, -14.786], [-3.384, 8.583, -14.753], [0.208, 1.473, -14.726], [-3.079, 6.045, -12.727], [-0.904, 9.152, -12.64], [2.049, 7.091, -12.629], [-5.89, 8.096, -12.503], [-3.735, 11.099, -12.497], [-0.142, 4.04, -12.396], [-0.515, 6.624, -12.347], [2.395, 4.536, -12.079], [-5.567, 5.564, -12.038], [-2.706, 3.54, -12.015], [0.228, 1.442, -11.844], [-3.358, 8.515, -11.809], [-1.56, 7.172, -10.002], [-4.675, 4.001, -9.78], [-1.356, 2.689, -9.705], [0.076, 4.864, -9.59], [2.709, 3.963, -9.236], [-6.487, 7.69, -7.751], [-4.38, 6.007, -7.68], [-4.304, 12.06, -7.679], [-2.321, 7.783, -7.625], [2.165, 7.573, -7.544], [-0.15, 6.248, -7.334], [-2.16, 9.162, -5.399], [-4.319, 4.581, -5.399], [-6.478, 9.162, -5.399], [-4.319, 10.689, -5.399], [-2.16, 3.054, -5.399], [0.0, 4.581, -5.399], [-4.319, 6.108, -3.239], [-2.16, 7.635, -3.239], [-8.638, 6.108, -3.239], [-6.478, 7.635, -3.239], [0.0, 6.108, -3.239], [-2.16, 1.527, -3.239], [-2.16, 9.162, -1.08], [-4.319, 4.581, -1.08], [-6.478, 9.162, -1.08], [-4.319, 10.689, -1.08], [-2.16, 3.054, -1.08], [0.0, 4.581, -1.08], [-4.319, 6.108, 1.08], [-2.16, 7.635, 1.08], [-8.638, 6.108, 1.08], [-6.478, 7.635, 1.08], [0.0, 6.108, 1.08], [-2.16, 1.527, 1.08], [-2.16, 9.162, 3.239], [-4.319, 4.581, 3.239], [-6.478, 9.162, 3.239], [-4.319, 10.689, 3.239], [-2.16, 3.054, 3.239], [0.0, 4.581, 3.239], [-4.319, 6.108, 5.399], [-2.16, 7.635, 5.399], [-8.638, 6.108, 5.399], [-6.478, 7.635, 5.399], [0.0, 6.108, 5.399], [-2.16, 1.527, 5.399], [-4.339, 10.684, 7.549], [-4.299, 4.554, 7.547], [-2.182, 9.168, 7.54], [2.138, 3.059, 7.557], [-2.14, 3.036, 7.567], [-0.025, 4.606, 7.576], [-4.236, 6.195, 9.601], [-0.145, 6.25, 9.627], [-6.518, 7.557, 9.67], [2.276, 7.463, 9.697], [-2.21, 7.874, 9.847], [-4.224, 11.921, 9.896], [-3.26, 9.794, 11.725], [-6.043, 9.028, 11.799], [-4.781, 4.599, 11.885], [-2.767, 2.504, 11.905], [0.403, 4.807, 11.955], [1.174, 6.626, 14.032], [-1.015, 3.576, 14.052], [-6.758, 7.603, 14.134], [-1.724, 8.632, 14.188], [-3.872, 5.649, 14.244], [-4.605, 10.753, 14.335], [-4.246, 8.193, 14.662], [-6.402, 5.082, 14.708], [1.533, 4.052, 14.711], [-0.632, 1.049, 14.719], [-1.354, 6.128, 14.722], [-3.553, 3.084, 14.724], [1.154, 6.636, 16.875], [-1.009, 3.585, 16.884], [-6.762, 7.661, 16.921], [-1.732, 8.675, 16.936], [-3.888, 5.614, 16.95], [-4.604, 10.71, 16.983], [-1.362, 6.128, 17.536], [-0.647, 1.049, 17.537], [1.505, 4.092, 17.541], [-3.525, 3.068, 17.54], [-4.248, 8.159, 17.55], [-6.401, 5.116, 17.557], [0.071, 5.11, 19.119], [-2.087, 2.054, 19.12], [-2.801, 7.142, 19.133], [-4.961, 4.085, 19.136], [-5.692, 9.176, 19.135], [-7.844, 6.137, 19.134], [-2.443, 4.596, 19.826], [-0.283, 7.65, 19.825], [-5.322, 6.631, 19.819], [-3.166, 9.691, 19.818], [0.426, 2.57, 19.822], [2.589, 5.618, 19.82], [0.067, 5.11, 21.93], [-2.088, 2.053, 21.927], [-2.797, 7.138, 21.922], [-4.954, 4.08, 21.923], [-5.688, 9.178, 21.915], [-7.853, 6.132, 21.911], [-2.444, 4.589, 22.635], [-0.275, 7.651, 22.63], [-5.325, 6.618, 22.588], [-3.155, 9.696, 22.588], [0.424, 2.571, 22.612], [2.582, 5.619, 22.616]]}, "structure_relaxed_in_r2scan": {"lattice_angstrom": [[4.319, 6.108, 0.0], [-8.638, 6.108, 0.0], [-3.737, 1.613, 39.6]], "species": ["Si", "Si", "Si", "Si", "Si", "Si", "Sc", "Sc", "Sc", "Sc", "Sc", "Sc", "Sc", "Sc", "Sc", "Sc", "Sc", "Sc", "As", "As", "As", "As", "As", "As", "Sc", "In", "In", "As", "In", "As", "In", "In", "As", "As", "In", "In", "As", "In", "As", "In", "As", "In", "As", "In", "As", "In", "As", "In", "As", "In", "As", "In", "As", "In", "As", "In", "As", "In", "As", "In", "As", "In", "As", "In", "As", "In", "As", "In", "As", "In", "As", "As", "As", "In", "In", "In", "As", "In", "In", "As", "As", "As", "In", "In", "In", "In", "In", "In", "As", "As", "As", "As", "As", "As", "Sc", "Sc", "Sc", "Sc", "Sc", "Sc", "Sc", "Sc", "Sc", "Sc", "Sc", "Sc", "Si", "Si", "Si", "Si", "Si", "Si", "Si", "Si", "Si", "Si", "Si", "Si", "Sc", "Sc", "Sc", "Sc", "Sc", "Sc", "Sc", "Sc", "Sc", "Sc", "Sc", "Sc", "Si", "Si", "Si", "Si", "Si", "Si"], "cartesian_positions_angstrom": [[-3.038, 6.034, -15.463], [-0.871, 9.102, -15.447], [2.017, 7.065, -15.418], [-0.152, 3.999, -15.394], [-5.914, 8.071, -15.374], [-3.748, 11.126, -15.372], [-0.515, 6.553, -14.925], [2.378, 4.505, -14.802], [-2.665, 3.491, -14.816], [-5.549, 5.523, -14.799], [-3.391, 8.576, -14.772], [0.195, 1.469, -14.742], [-3.09, 6.043, -12.736], [-0.903, 9.144, -12.65], [2.034, 7.073, -12.616], [-5.902, 8.072, -12.521], [-3.738, 11.102, -12.499], [-0.149, 4.04, -12.418], [-0.533, 6.616, -12.336], [2.388, 4.528, -12.056], [-5.57, 5.551, -12.018], [-2.723, 3.543, -12.009], [0.226, 1.434, -11.875], [-3.365, 8.507, -11.805], [-1.589, 7.156, -10.01], [-4.733, 4.005, -9.788], [-1.342, 2.675, -9.741], [0.068, 4.852, -9.556], [2.689, 3.999, -9.241], [-6.474, 7.716, -7.766], [-4.365, 6.006, -7.717], [-4.313, 12.081, -7.699], [-2.312, 7.796, -7.615], [2.154, 7.592, -7.548], [-0.159, 6.248, -7.338], [-2.16, 9.162, -5.399], [-4.319, 4.581, -5.399], [-6.478, 9.162, -5.399], [-4.319, 10.689, -5.399], [-2.16, 3.054, -5.399], [0.0, 4.581, -5.399], [-4.319, 6.108, -3.239], [-2.16, 7.635, -3.239], [-8.638, 6.108, -3.239], [-6.478, 7.635, -3.239], [0.0, 6.108, -3.239], [-2.16, 1.527, -3.239], [-2.16, 9.162, -1.08], [-4.319, 4.581, -1.08], [-6.478, 9.162, -1.08], [-4.319, 10.689, -1.08], [-2.16, 3.054, -1.08], [0.0, 4.581, -1.08], [-4.319, 6.108, 1.08], [-2.16, 7.635, 1.08], [-8.638, 6.108, 1.08], [-6.478, 7.635, 1.08], [0.0, 6.108, 1.08], [-2.16, 1.527, 1.08], [-2.16, 9.162, 3.239], [-4.319, 4.581, 3.239], [-6.478, 9.162, 3.239], [-4.319, 10.689, 3.239], [-2.16, 3.054, 3.239], [0.0, 4.581, 3.239], [-4.319, 6.108, 5.399], [-2.16, 7.635, 5.399], [-8.638, 6.108, 5.399], [-6.478, 7.635, 5.399], [0.0, 6.108, 5.399], [-2.16, 1.527, 5.399], [-4.334, 10.696, 7.543], [-4.298, 4.574, 7.537], [-2.179, 9.177, 7.556], [2.149, 3.062, 7.567], [-2.144, 3.042, 7.579], [-0.019, 4.603, 7.559], [-4.234, 6.225, 9.616], [-0.137, 6.223, 9.662], [-6.521, 7.566, 9.67], [2.276, 7.466, 9.687], [-2.184, 7.883, 9.845], [-4.214, 11.918, 9.931], [-3.23, 9.735, 11.776], [-5.999, 8.985, 11.856], [-4.769, 4.63, 11.878], [-2.766, 2.537, 11.882], [0.446, 4.776, 11.962], [1.159, 6.624, 14.038], [-1.015, 3.574, 14.049], [-6.774, 7.608, 14.188], [-1.722, 8.609, 14.216], [-3.879, 5.629, 14.246], [-4.622, 10.767, 14.327], [-4.247, 8.185, 14.601], [-6.421, 5.082, 14.671], [1.53, 4.062, 14.708], [-0.644, 1.048, 14.72], [-1.365, 6.115, 14.715], [-3.559, 3.064, 14.702], [1.145, 6.637, 16.889], [-1.011, 3.584, 16.896], [-6.769, 7.659, 16.95], [-1.734, 8.672, 16.955], [-3.89, 5.612, 16.962], [-4.607, 10.709, 16.994], [-1.369, 6.123, 17.54], [-0.652, 1.048, 17.543], [1.501, 4.092, 17.54], [-3.528, 3.065, 17.533], [-4.253, 8.158, 17.543], [-6.404, 5.112, 17.55], [0.064, 5.109, 19.134], [-2.092, 2.056, 19.131], [-2.805, 7.14, 19.139], [-4.964, 4.086, 19.14], [-5.697, 9.178, 19.142], [-7.851, 6.135, 19.141], [-2.45, 4.595, 19.799], [-0.288, 7.652, 19.798], [-5.327, 6.632, 19.786], [-3.17, 9.691, 19.785], [0.424, 2.568, 19.795], [2.586, 5.619, 19.791], [0.063, 5.111, 21.939], [-2.094, 2.056, 21.944], [-2.797, 7.139, 21.94], [-4.955, 4.084, 21.936], [-5.693, 9.18, 21.922], [-7.856, 6.132, 21.925], [-2.445, 4.592, 22.618], [-0.278, 7.652, 22.613], [-5.328, 6.622, 22.56], [-3.155, 9.697, 22.563], [0.419, 2.571, 22.591], [2.576, 5.62, 22.593]]}}, {"contact_face": "(110)", "contact_strains_percent": [2.1, -0.8], "area_angstrom2": 79.1, "formula": "As40In35Sc34Si24", "electron_barrier_eV": -0.41, "hole_barrier_eV": 0.66, "interface_energy_J_per_m2": 0.03, "rough_electron_barriers_at_the_semiconductors_upper_and_lower_faces_from_the_field_in_its_middle_eV": [-0.12, -0.69], "k_mesh": [4, 4, 1], "largest_force_eV_per_angstrom": 0.068, "relaxation_settled": true, "thickest_mixed_layer_angstrom": 1.3, "contact_atoms": 58, "contact_atoms_over_3.6_angstrom_from_the_semiconductors": 39, "structure_from_the_learned_potential": {"lattice_angstrom": [[4.319, 6.108, 0.0], [-8.638, 6.108, 0.0], [-3.522, 2.682, 40.523]], "species": ["Si", "Si", "Si", "Si", "Si", "Si", "Si", "Si", "Sc", "Sc", "Sc", "Sc", "Sc", "Sc", "Sc", "Sc", "As", "As", "In", "Sc", "As", "In", "As", "In", "As", "As", "As", "In", "In", "As", "In", "In", "As", "In", "As", "In", "As", "In", "As", "In", "As", "In", "As", "In", "As", "In", "As", "In", "As", "In", "As", "In", "As", "In", "As", "In", "As", "In", "As", "In", "As", "In", "As", "In", "As", "In", "As", "In", "As", "In", "As", "In", "As", "As", "In", "As", "In", "In", "In", "As", "In", "As", "As", "In", "In", "In", "As", "Sc", "As", "As", "As", "As", "As", "Sc", "Sc", "Sc", "Sc", "Sc", "Sc", "Sc", "Sc", "Si", "Si", "Si", "Si", "Si", "Si", "Si", "Si", "Sc", "Sc", "Sc", "Sc", "Sc", "Sc", "Sc", "Sc", "Si", "Si", "Si", "Si", "Si", "Si", "Si", "Si", "Sc", "Sc", "Sc", "Sc", "Sc", "Sc", "Sc", "Sc"], "cartesian_positions_angstrom": [[-5.653, 4.447, -16.47], [-3.535, 7.404, -16.459], [-1.342, 1.426, -16.415], [0.804, 4.449, -16.401], [-1.235, 8.182, -15.842], [0.914, 2.059, -15.789], [3.064, 5.215, -15.794], [-3.433, 5.036, -15.782], [-3.534, 9.734, -15.121], [0.875, 6.75, -14.829], [-1.322, 3.653, -14.755], [-5.608, 6.714, -14.737], [-2.443, 6.718, -13.91], [1.893, 3.687, -13.872], [-4.732, 3.492, -13.637], [-0.154, 0.731, -13.584], [-6.942, 4.976, -13.094], [-2.374, 2.14, -12.67], [-0.029, 5.68, -12.127], [-4.071, 9.225, -11.94], [-6.562, 8.033, -11.951], [-4.596, 6.064, -11.859], [-1.736, 7.835, -11.682], [-2.18, 2.995, -10.015], [-4.293, 10.782, -9.813], [-0.007, 4.558, -9.752], [-4.25, 4.665, -9.664], [2.191, 3.126, -9.53], [-2.074, 9.293, -9.426], [-2.173, 1.566, -7.72], [0.036, 6.089, -7.565], [4.262, 6.1, -7.552], [-6.503, 7.579, -7.52], [-4.297, 6.153, -7.484], [-2.116, 7.595, -7.478], [-2.16, 9.162, -5.399], [-4.319, 4.581, -5.399], [-6.478, 9.162, -5.399], [-4.319, 10.689, -5.399], [-2.16, 3.054, -5.399], [0.0, 4.581, -5.399], [-4.319, 6.108, -3.239], [-2.16, 7.635, -3.239], [-8.638, 6.108, -3.239], [-6.478, 7.635, -3.239], [0.0, 6.108, -3.239], [-2.16, 1.527, -3.239], [-2.16, 9.162, -1.08], [-4.319, 4.581, -1.08], [-6.478, 9.162, -1.08], [-4.319, 10.689, -1.08], [-2.16, 3.054, -1.08], [0.0, 4.581, -1.08], [-4.319, 6.108, 1.08], [-2.16, 7.635, 1.08], [-8.638, 6.108, 1.08], [-6.478, 7.635, 1.08], [0.0, 6.108, 1.08], [-2.16, 1.527, 1.08], [-2.16, 9.162, 3.239], [-4.319, 4.581, 3.239], [-6.478, 9.162, 3.239], [-4.319, 10.689, 3.239], [-2.16, 3.054, 3.239], [0.0, 4.581, 3.239], [-4.319, 6.108, 5.399], [-2.16, 7.635, 5.399], [-8.638, 6.108, 5.399], [-6.478, 7.635, 5.399], [0.0, 6.108, 5.399], [-2.16, 1.527, 5.399], [-2.154, 9.219, 7.507], [-4.259, 4.592, 7.522], [-4.348, 10.704, 7.558], [-2.149, 2.934, 7.593], [-0.041, 4.525, 7.626], [-6.484, 9.1, 7.626], [-4.283, 6.07, 9.727], [-8.492, 6.054, 9.788], [2.174, 7.557, 9.799], [0.014, 6.008, 9.824], [-2.012, 7.913, 9.833], [-6.404, 7.759, 9.943], [-4.026, 3.153, 10.798], [-3.284, 9.861, 11.422], [1.594, 3.703, 11.899], [-0.564, 5.482, 12.506], [-3.3, 5.449, 12.576], [-5.847, 4.872, 13.255], [-3.573, 7.872, 13.362], [-3.355, 2.877, 13.412], [3.017, 5.249, 13.845], [0.853, 2.207, 13.978], [0.88, 6.677, 14.497], [-1.18, 3.781, 14.55], [-5.683, 6.973, 14.732], [-3.506, 10.05, 14.736], [-4.581, 3.908, 15.602], [-2.454, 6.932, 15.692], [-0.329, 0.763, 15.775], [1.9, 3.841, 15.859], [-0.358, 5.425, 16.69], [-2.496, 2.358, 16.706], [-6.839, 5.476, 16.836], [-4.657, 8.51, 16.849], [-2.369, 9.195, 17.289], [-4.549, 6.132, 17.31], [1.878, 6.138, 17.389], [-0.282, 3.072, 17.395], [-2.495, 4.656, 18.345], [-6.812, 7.722, 18.428], [-0.331, 7.716, 18.337], [-4.648, 10.777, 18.424], [-1.475, 1.639, 19.423], [-5.776, 4.698, 19.409], [0.69, 4.701, 19.416], [-3.606, 7.758, 19.404], [-8.017, 6.27, 20.456], [-3.697, 3.226, 20.419], [-5.854, 9.334, 20.459], [-1.53, 6.286, 20.418], [-5.741, 6.967, 21.018], [-1.436, 3.926, 21.012], [-3.591, 10.014, 21.028], [0.717, 6.975, 21.023], [-3.65, 5.507, 22.051], [0.653, 2.426, 22.024], [-1.504, 8.559, 22.059], [2.794, 5.488, 22.052], [-2.632, 2.506, 23.061], [-6.947, 5.528, 23.075], [-0.495, 5.532, 23.085], [-4.811, 8.56, 23.103]]}, "structure_relaxed_in_r2scan": {"lattice_angstrom": [[4.319, 6.108, 0.0], [-8.638, 6.108, 0.0], [-3.543, 2.667, 40.577]], "species": ["Si", "Si", "Si", "Si", "Si", "Si", "Si", "Si", "Sc", "Sc", "Sc", "Sc", "Sc", "Sc", "Sc", "Sc", "As", "As", "In", "Sc", "As", "In", "As", "In", "As", "As", "As", "In", "In", "As", "In", "In", "As", "In", "As", "In", "As", "In", "As", "In", "As", "In", "As", "In", "As", "In", "As", "In", "As", "In", "As", "In", "As", "In", "As", "In", "As", "In", "As", "In", "As", "In", "As", "In", "As", "In", "As", "In", "As", "In", "As", "In", "As", "As", "In", "As", "In", "In", "In", "As", "In", "As", "As", "In", "In", "In", "As", "Sc", "As", "As", "As", "As", "As", "Sc", "Sc", "Sc", "Sc", "Sc", "Sc", "Sc", "Sc", "Si", "Si", "Si", "Si", "Si", "Si", "Si", "Si", "Sc", "Sc", "Sc", "Sc", "Sc", "Sc", "Sc", "Sc", "Si", "Si", "Si", "Si", "Si", "Si", "Si", "Si", "Sc", "Sc", "Sc", "Sc", "Sc", "Sc", "Sc", "Sc"], "cartesian_positions_angstrom": [[-5.657, 4.494, -16.478], [-3.54, 7.471, -16.449], [-1.343, 1.477, -16.419], [0.799, 4.507, -16.406], [-1.229, 8.212, -15.842], [0.944, 2.097, -15.788], [3.073, 5.252, -15.817], [-3.407, 5.084, -15.769], [-3.499, 9.807, -15.09], [0.897, 6.785, -14.827], [-1.309, 3.696, -14.767], [-5.609, 6.714, -14.713], [-2.477, 6.779, -13.896], [1.968, 3.703, -13.903], [-4.71, 3.554, -13.671], [-0.147, 0.732, -13.639], [-6.93, 4.96, -13.007], [-2.353, 2.183, -12.666], [0.002, 5.661, -12.172], [-4.075, 9.161, -11.94], [-6.615, 8.011, -11.98], [-4.576, 6.068, -11.837], [-1.712, 7.834, -11.661], [-2.179, 2.997, -10.026], [-4.338, 10.749, -9.821], [-0.011, 4.568, -9.76], [-4.267, 4.652, -9.65], [2.154, 3.092, -9.554], [-2.103, 9.284, -9.444], [-2.175, 1.575, -7.7], [0.027, 6.091, -7.579], [4.246, 6.075, -7.576], [-6.521, 7.569, -7.514], [-4.306, 6.148, -7.499], [-2.128, 7.603, -7.473], [-2.16, 9.162, -5.399], [-4.319, 4.581, -5.399], [-6.478, 9.162, -5.399], [-4.319, 10.689, -5.399], [-2.16, 3.054, -5.399], [0.0, 4.581, -5.399], [-4.319, 6.108, -3.239], [-2.16, 7.635, -3.239], [-8.638, 6.108, -3.239], [-6.478, 7.635, -3.239], [0.0, 6.108, -3.239], [-2.16, 1.527, -3.239], [-2.16, 9.162, -1.08], [-4.319, 4.581, -1.08], [-6.478, 9.162, -1.08], [-4.319, 10.689, -1.08], [-2.16, 3.054, -1.08], [0.0, 4.581, -1.08], [-4.319, 6.108, 1.08], [-2.16, 7.635, 1.08], [-8.638, 6.108, 1.08], [-6.478, 7.635, 1.08], [0.0, 6.108, 1.08], [-2.16, 1.527, 1.08], [-2.16, 9.162, 3.239], [-4.319, 4.581, 3.239], [-6.478, 9.162, 3.239], [-4.319, 10.689, 3.239], [-2.16, 3.054, 3.239], [0.0, 4.581, 3.239], [-4.319, 6.108, 5.399], [-2.16, 7.635, 5.399], [-8.638, 6.108, 5.399], [-6.478, 7.635, 5.399], [0.0, 6.108, 5.399], [-2.16, 1.527, 5.399], [-2.104, 9.1, 7.611], [-4.225, 4.492, 7.423], [-4.275, 10.664, 7.544], [-2.062, 2.943, 7.587], [0.087, 4.463, 7.485], [-6.375, 9.0, 7.69], [-4.305, 5.91, 9.622], [-8.31, 6.088, 9.732], [2.321, 7.583, 9.772], [0.33, 5.82, 9.712], [-1.852, 7.712, 9.928], [-6.221, 7.723, 10.039], [-3.963, 3.032, 10.827], [-3.359, 9.778, 11.391], [0.963, 4.434, 12.171], [-1.091, 6.065, 13.311], [-3.51, 5.496, 12.553], [-5.957, 4.868, 13.319], [-3.794, 7.948, 13.368], [-3.32, 2.967, 13.431], [2.942, 5.421, 13.843], [0.739, 2.372, 13.862], [0.906, 6.858, 14.747], [-1.256, 3.849, 14.758], [-5.836, 7.061, 14.717], [-3.635, 10.102, 14.762], [-4.658, 3.911, 15.616], [-2.425, 6.99, 15.625], [-0.347, 0.872, 15.796], [1.844, 3.914, 15.844], [-0.366, 5.48, 16.851], [-2.543, 2.444, 16.825], [-6.88, 5.52, 16.83], [-4.709, 8.545, 16.847], [-2.406, 9.218, 17.298], [-4.57, 6.165, 17.273], [1.893, 6.179, 17.458], [-0.272, 3.115, 17.466], [-2.514, 4.711, 18.398], [-6.824, 7.748, 18.456], [-0.35, 7.767, 18.402], [-4.658, 10.803, 18.449], [-1.493, 1.694, 19.493], [-5.803, 4.739, 19.425], [0.671, 4.751, 19.491], [-3.635, 7.79, 19.422], [-8.044, 6.31, 20.492], [-3.724, 3.278, 20.469], [-5.888, 9.377, 20.487], [-1.567, 6.341, 20.468], [-5.747, 6.987, 21.056], [-1.447, 3.963, 21.079], [-3.605, 10.04, 21.065], [0.708, 7.013, 21.09], [-3.665, 5.542, 22.108], [0.651, 2.46, 22.084], [-1.528, 8.602, 22.105], [2.783, 5.51, 22.112], [-2.646, 2.538, 23.11], [-6.968, 5.56, 23.117], [-0.51, 5.582, 23.137], [-4.834, 8.594, 23.141]]}}], "notes_on_the_results": {"notes": ["in cells 1 and 2 the two interfaces together are rich in the semiconductor's anions, as the search could choose among a face's endings and add atoms; a real contact with fewer to draw on could have another barrier", "at electron barriers under 0.11 eV the Fermi level is inside r²SCAN's own conduction band, whose electrons may hold the barrier up", "in 1 of its 2 cells the two crystals have mixed, so the interface isn't abrupt: the barrier there is that of the mixed layer found, and not of the contact's own crystal and face, and the interface energy includes the heat of that reaction, as far as this thin cell and short search let it go", "the search could add or remove atoms at the chemical potentials given, as if from a reservoir, and the interface energy includes what that gained; had the two crystals been their only source, with pure elements left over, the same cells would give 0.87 J/m², or less if those elements reacted in turn"]}, "run_times": ["structure search with the learned potential PET-MAD, 6 runs (89 to 151 atoms): 449 to 1,301 s each on 16 vCPUs (AMD EPYC, Intel Xeon).", "r²SCAN relaxation in our DFT code, 2 runs (133 to 136 atoms): 168 to 227 s each on 16 vCPUs (AMD EPYC, Intel Xeon).", "r²SCAN single point in our DFT code (136 atoms): 396 s on 60 vCPUs (Intel Xeon).", "r²SCAN single point in our DFT code (133 atoms): 197 s on 60 vCPUs (Intel Xeon)."]}